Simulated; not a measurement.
{"formula": "KAlO2", "space_group": "Pbca", "property": "band gap", "method": {"name": "HSE06, without phonons or spin–orbit coupling, but for the values that name the coupling", "program": "dft", "known_error": "In our tests on crystals other than halides to which it gave 4 to 6 eV, HSE06 missed 14 measured band gaps by 0.4 eV on average, nearly always too narrow, and 28 edges of absorption by as much, either way."}, "values": {"band_gap_eV": 5.87, "gap_type": "direct", "valence_top_at": "Γ", "conduction_bottom_at": "Γ", "least_direct_gap_eV": 5.87, "band_gap_with_spin_orbit_eV": 5.87}, "structure": {"cell": {"a": 5.418, "b": 10.884, "c": 15.468}, "sites": [["K", "8c", 0.2018, 0.2386, 0.1851], ["K", "8c", 0.246, 0.0101, 0.562], ["Al", "8c", 0.2179, 0.2378, 0.4364], ["Al", "8c", 0.2437, 0.0076, 0.8115], ["O", "8c", 0.0508, 0.5162, 0.2216], ["O", "8c", 0.073, 0.7132, 0.0163], ["O", "8c", 0.1747, 0.5968, 0.3949], ["O", "8c", 0.1965, 0.1576, 0.8504]], "relaxed_in": "r²SCAN", "starting_structure": "a measured one from the Crystallography Open Database"}, "ground_state": {"method": "r²SCAN", "program": "dft", "energy_above_hull_meV_per_atom": 0, "band_gap_eV": 4.92, "magnetic_order": "none"}, "notes_on_the_results": {"notes": ["Spin–orbit coupling doesn't change the gap in r²SCAN on this structure, and so is taken not to change HSE06's."]}, "run_times": {"this_property": ["HSE06 single point with band energies (64 atoms, 6 k-points, bands at 7 k-points): 51 s on 32 vCPUs (AMD EPYC).", "r²SCAN+SOC single point with band energies (64 atoms, 12 k-points, with a search for the band edges over many further k-points): 36 s on 16 vCPUs (AMD EPYC).", "Together these used 37 vCPU-minutes.", "Of these, the runs added for a study of the band edges with spin–orbit coupling (methods run: r²SCAN+SOC) used 9.6 vCPU-minutes.", "A calculation may also rest on runs that weren't added for it."]}}